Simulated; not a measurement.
{"formula": "Pd2Al3", "space_group": "I4/mmm", "property": "optical response and colour of a metal", "method": {"name": "r²SCAN", "program": "dft", "known_error": "In our tests on 21 metals, its reflectance near 633 nm missed the measured one by 4 percentage points in the median, but by 19 to 28 in copper, TiN and AuAl₂, and in an earlier test by 38 in VN."}, "notes": ["The spectrum is that of independent particles, without local fields or spin–orbit coupling. The free electrons' damping isn't calculated, but taken as 0.1 eV. The transitions between bands are smeared by 0.1 eV, and their lifetimes, which would smooth peaks and dips, are left out.", "A reflectance is a flat surface's at normal incidence, and the colour is that of its mirror reflection in daylight. They and ε are means over polarisations. The film is free-standing and has that mean ε, and the sunlight is AM1.5G. The sphere is far smaller than the wavelength, and a value for a range is a mean over photon energy. The dip is the lowest clear local minimum from 390 to 750 nm, and its place is only rough.", "The lowest plasmon is taken as the first energy at which ε₁ rises through zero with an ε₂ under 2, or under 5 if that zero is sharp. The strongest peak of energy loss can lie far higher. Over 8 eV ε₁ often grazes zero, so the plasmon can be many eV wide, and another zero could have counted. Its energy hasn't been tested against measurement."], "values": {"unscreened_plasma_energy_of_free_electrons_eV": 6.1, "least_unscreened_plasma_energy_over_polarisations_eV": 5.11, "polarisation_of_plasmon_and_onset": "across c", "lowest_plasmon_eV": 18.43, "interband_onset_eV": null, "reflectance_percent": {"450 nm": 54, "550 nm": 57, "633 nm": 54, "650 nm": 52}, "permittivity_at_633_nm": {"ε1": 0.58, "ε2": 22}, "dip_in_reflectance": {"wavelength_nm": 730, "reflectance_percent": 47}, "interband_ε2": {"0.5 eV": 34, "0.75 eV": 30, "1 eV": 26, "1.25 eV": 20, "1.5 eV": 13, "2 eV": 22, "3 eV": 13, "5 eV": 8.4}, "colour_CIELAB": {"L*": 80, "a*": -3, "b*": 2, "C*": 3}, "sunlight_absorbed_by_an_opaque_piece_percent": 38, "daylight_through_a_10_nm_film_percent": 23, "width_of_hyperbolic_range_eV": 0.0, "absorption_of_a_small_sphere_in_water_um2_per_um3": {"400 to 700 nm": 15, "700 to 1350 nm": 6.8}, "mean_interband_ε2_from_800_to_2500_nm": 25}, "structure": {"cell": {"a": 3.192, "c": 14.273}, "sites": [["Pd", "4e", 0, 0, 0.3934], ["Al", "2a", 0, 0, 0], ["Al", "4e", 0, 0, 0.195]], "relaxed_in": "r²SCAN", "starting_structure": "a calculated one from the Alexandria database"}, "ground_state": {"method": "r²SCAN", "program": "dft", "energy_above_hull_meV_per_atom": 82, "magnetic_order": "none"}, "notes_on_the_results": {"notes": ["The free electrons' plasma energy is 6.10 eV (6.5 across c and 5.1 along c). The plasmon is given for light polarised across c, where the crystal conducts best. That polarisation's ε₁ first rises through zero at 1.65 eV, but with an ε₂ of 15 that is too damped to count as a plasmon. The lowest zero that is sharp, or has little loss, is the plasmon at 18.43 eV.", "Up to 8 eV, the mean ε₂ of the transitions between bands has local peaks of 34 at 0.6 eV, 22 at 2.0 eV and 9.7 at 4.6 eV. For light polarised across c, the ε₂ of the transitions between bands is already over 1 at 0.3 eV, the lowest energy that is looked at, so no onset is given. A clear window, in which it stays under 1 just above the plasmon, is looked for only where the plasmon lies under 5 eV.", "At 633 nm, by axis, ε is −2.4 + 26i across c and 6.6 + 14i along c. Depending on the polarisation, it reflects 60% across c and 42% along c, a contrast of 17 points by the unrounded values.", "Between 0.5 and 5 eV, a small sphere of it in water absorbs with its most prominent peak at 1.59 eV, where its cross-section for each volume is 12 μm² per μm³ and ε is −1.8 + 13i for the polarisation that absorbs most. By 5 eV that cross-section has risen further, to 60. The sphere's plasmon needs ε₁ near −3.5 and a small ε₂.", "From 1.91 eV to 2.78 eV, ε₁ is negative for one polarisation and positive for another, and that is the widest of several such stretches. But to count as hyperbolic it has to be larger in size than ε₂ in both, and no such range is 0.05 eV wide. Within that stretch it comes nearest at 2.19 eV, where ε is −8.5 + 21i across c and 6.6 + 16i along c.", "The remaining notes are on the crystal's structure and ground state.", "The crystal lies 82 meV per atom above another structure of this formula, one from the Materials Project in space group P-3m1."]}, "run_times": {"this_property": ["r²SCAN single point with independent-particle optics (5 atoms, 800 k-points, 400-point k-mesh for the optics, 57 bands, k·p interpolation between the k-points): 27 s on 4 vCPUs (Intel Xeon)."]}}